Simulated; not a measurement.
{"formula": "Sc2InSe4", "space_group": "Cmcm", "property": "surface energy and work function", "of": {"face": "(0 0 1)", "termination": "half a plane of InSe, with Se at 1.84 Å beneath it as cut"}, "method": {"name": "r²SCAN on a slab", "program": "dft", "known_error": "In our r²SCAN tests, work functions were 0.2 eV too low on average and up to 0.7 (37 faces of 16 crystals), and five elements' mean surface energies within 21% of measurement; compounds' are untested."}, "notes": ["The surface stress is rough: in our test on one face of a metal, it went from 0.8 to 1.9 N/m with the mesh and the thickness.", "The cut leaves half of one plane on each side, and a face that ends in a whole plane can have very different values.", "The cut breaks 8.1 In–Se (3.09 Å) and 4.1 Sc–Se (2.73 Å) bonds per nm², for the two new faces together.", "The slab is bare and stoichiometric. A learned potential (PET-OMat) chose its cut and starting positions, from which r²SCAN relaxed it. A reconstruction may have been missed, and no other thickness was tried."], "caution": "Some of these results are doubtful; see the notes after them.", "structure": {"cell": {"a": 3.829, "b": 12.826, "c": 13.564}, "sites": [["Sc", "8f", 0, 0.3645, 0.0648], ["In", "4c", 0, 0.1046, 0.25], ["Se", "4a", 0, 0, 0], ["Se", "4c", 0, 0.4477, 0.25], ["Se", "8f", 0, 0.272, 0.6141]], "relaxed_in": "r²SCAN", "starting_structure": "a calculated one from the Alexandria database", "slab": {"atoms": 28, "thickness_A": 13.6, "surface_cell": {"a": 3.83, "b": 12.83, "gamma": 90.0}}}, "values": {"surface_energy_J_per_m2": 0.3, "work_function_eV": 4.59, "tensile_surface_stress_averaged_over_directions_N_per_m": -1.0, "outer_atoms_move_out_from_slab_middle_A": {"Se": 0.05, "In": -0.93}}, "ground_state": {"method": "r²SCAN", "program": "dft", "energy_above_hull_meV_per_atom": 111, "magnetic_order": "none"}, "notes_on_the_results": {"notes": ["Relaxing forms new In–Se bonds of 2.72 Å in place of severed ones.", "It moves In atoms by up to 1.0 Å, so the values are of a face that has rearranged, and may no longer end as it was cut.", "The atoms of so soft a crystal can stay where the learned potential left them, with forces under the limit, so the outer atoms' moves are unsure.", "Another cut of this face gives 0.32 J/m², as the mean of its two sides."]}, "run_times": {"this_property": ["The learned potential PET-OMat, first guess at the structure, which DFT may not use (14 atoms): 10 s on 4 vCPUs (AMD EPYC).", "The learned potential PET-OMat, screening and relaxations of candidate slabs, 3 runs (at most 112 atoms): from 91 s (1 face) to 7.2 min (13 faces) on 16 vCPUs (Intel Xeon), summing to 12 min.", "r²SCAN relaxation in a fixed cell, 4 runs (cell with vacuum): from 17 s (14 atoms, 60 k-points, 6 steps) to 7.1 min (84 atoms, 10 k-points, 8 steps) on 16 vCPUs, summing to 12 min.", "r²SCAN single point, 8 runs: from 18 s (28 atoms, 375 k-points) to 2.6 min (84 atoms, 24 k-points, cell with vacuum) on 16 vCPUs, summing to 9.6 min.", "Together these used 8.9 vCPU-hours.", "These runs were for 4 cuts of its faces together."]}}